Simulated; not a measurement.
{"formula": "Mn3Ta2O8", "space_group": "I-4", "property": "relaxed structure and ground state", "method": {"name": "PBE", "program": "dft", "in_general": "The crystal is relaxed with density functional theory in a plane-wave PAW code, using PBE, a GGA functional, with spin. DFT starts from a learned potential's guess (PET-MAD or PET-OMat) where that lies near the starting structure, and from the starting structure too where the guess goes far. A few collinear magnetic orders are tried wherever a moment survives, and the relaxation keeps the starting symmetry unless such an order lowers it. All this is at 0 K, for perfectly ordered crystals, without zero-point energy, spin–orbit coupling, a Hubbard U or long-range dispersion forces."}, "values": {"volume_Å3_per_atom": 12.29, "density_g_per_cm3": 6.81, "formation_energy_eV_per_atom": -2.155, "band_gap_eV": 1.43, "least_direct_gap_eV": 1.62, "magnetic_order": "ferrimagnetic", "net_spin_moment_μB_per_formula_unit": 2.5, "largest_atomic_spin_moment_μB": 4.11}, "structure": {"cell": {"a": 11.393, "c": 9.846}, "sites": [["Mn", "2a", 0, 0, 0], ["Mn", "2b", 0, 0, 0.5], ["Mn", "2c", 0, 0.5, 0.25], ["Mn", "2d", 0, 0.5, 0.75], ["Mn", "8g", 0.1029, 0.2105, 0.2091], ["Mn", "8g", 0.1093, 0.6798, 0.0059], ["Ta", "8g", 0.0729, 0.1945, 0.7582], ["Ta", "8g", 0.0787, 0.6997, 0.4932], ["O", "8g", 0.035, 0.8514, 0.5999], ["O", "8g", 0.0391, 0.3575, 0.6407], ["O", "8g", 0.0496, 0.3741, 0.0963], ["O", "8g", 0.0495, 0.882, 0.1579], ["O", "8g", 0.0636, 0.2984, 0.3781], ["O", "8g", 0.0722, 0.7989, 0.8657], ["O", "8g", 0.1645, 0.2939, 0.8748], ["O", "8g", 0.1753, 0.7915, 0.3743]], "relaxed_in": "PBE", "starting_structure": "a measured one from the Crystallography Open Database", "before_relaxation": {"space_group": "I4_1/a", "origin_choice": 2, "cell": {"a": 11.213, "c": 9.772}, "sites": [["Mn", "4a", 0, 0.25, 0.125], ["Mn", "4b", 0, 0.25, 0.625], ["Mn", "16f", 0.1206, 0.0479, 0.4031], ["Ta", "16f", 0.0776, 0.0562, 0.8703], ["O", "16f", 0.0371, 0.3971, 0.0187], ["O", "16f", 0.0491, 0.379, 0.4598], ["O", "16f", 0.0589, 0.4478, 0.7507], ["O", "16f", 0.1828, 0.4632, 0.2421]]}}, "measured": ["The calculation began from the structure of COD 4343261 (Rickert et al., Inorganic Chemistry, 2015, doi:10.1021/acs.inorgchem.5b00853)."], "notes_on_the_results": {"notes": ["Relaxed Mn₃Ta₂O₈: space group I-4, 52 atoms in the primitive cell, 12.29 Å³ per atom, 6.81 g/cm³", "The crystal began in space group I4_1/a with 52 atoms in the primitive cell, and lost some of that symmetry.", "Neighbours: Mn1 and Mn3 have 8 O (4 at 2.13 to 2.16 and 4 at 2.72 to 2.77 Å). Mn2 and Mn4 have 4 O at 2.00 Å [MnO₄ tetrahedron, angles 104 to 121°]. Mn5 and Mn6 have 6 O (4 at 1.98 to 2.25 and 2 at 2.64 to 2.83 Å) [more O from 2.99 Å]. Ta1 and Ta2 have 6 O at 1.92 to 2.22 Å [TaO₆ octahedron, uneven bonds, angles 73 to 106°]. O1 has 2 Mn at 2.00 and 2.79 Å and 2 Ta at 2.05 and 2.08 Å. O2 has 2 Mn at 2.00 and 2.19 Å and 2 Ta at 2.08 and 2.22 Å. O3 has 1 Ta at 2.00 Å and 3 Mn (1 at 2.11, 1 at 2.16 and 1 at 2.25 Å). O4, O5 and O6 have 1 Ta at 1.92 to 1.98 Å and 3 Mn (2 at 1.98 to 2.13 and 1 at 2.72 to 2.83 Å). O7 has 2 Ta at 1.92 and 1.99 Å (158° apart). O8 has 2 Ta at 1.92 and 2.03 Å (150° apart) and 2 Mn at 2.64 and 2.79 Å. The shortest Mn–Ta distance is 3.12 Å, Ta–Ta 3.35 Å and Mn–Mn 3.37 Å.", "Formation energy: −2.155 eV per atom, from α-Mn (space group I-43m, taken as ferrimagnetic, unlike the real metal), bcc Ta (space group Im-3m) and O₂ molecules.", "Magnetism: undecided, since the lowest states are too close to rank with confidence. One has opposed spins and no net moment, and the results here are for another, which is ferrimagnetic, with a net moment of 2.50 μB per formula unit (μ₀M = 0.182 T). Spins are opposed in all of the Mn1–Mn5 pairs at 3.37 Å and in all of the Mn5–Mn6 pairs at 3.38 Å. The moments within atomic spheres, whose radii are about 0.4 of each atom's shortest bond and so grow with it, are Mn2 3.78, Mn4 3.76, Mn1 −4.05, Mn3 4.11, Mn5 3.86, Mn6 −3.82, O1 0.05 μB.", "This is the lowest state found from 54 collinear starts. On the structure relaxed from parallel spins, rougher runs with fewer k-points give the states these energies in meV per Mn, by the share of Mn–Mn pairs that are opposed: all at 3.27 Å, all at 3.42 Å, none at 3.83 Å and all at 4.95 Å, −65; all at 3.27 Å, all at 3.42 Å, all at 3.83 Å and none at 4.95 Å, −65; this order (all at 3.27 Å, all at 3.42 Å, half at 3.83 Å and half at 4.95 Å), −62; all at 3.27 Å, 3/4 at 3.42 Å, none at 3.83 Å and half at 4.95 Å, −61; parallel, 0. With each relaxed and with the full k-points, this state lies 76 meV per Mn below parallel spins. The order that is lowest in the list was relaxed too, and ended clearly higher. The gap depends on the order: in PBE and on the same k-points, the other state, with opposed spins and no net moment, has a gap that is 0.06 eV narrower. The list leaves out further states, from −58 up.", "Band gap (PBE): 1.43 eV, from the top of the valence bands at the zone-boundary point k = (1, 0, 0) in the minority spin to the bottom of the conduction bands at Γ in the other. The least direct gap within one spin is 1.62 eV, at Γ. Here k is in the reciprocal axes of the conventional cell."]}, "run_times": {"this_calculation": ["The learned potential PET-OMat, first guess at the structure, which DFT may not use (52 atoms): 11 s on 4 vCPUs (Intel Xeon).", "PBE single point, 42 runs (spin-polarised): from 10 s (52 atoms, 16 k-points, light settings) to 1.7 min (104 atoms, 8 k-points, light settings) on 16 vCPUs, summing to 17 min.", "PBE single point, 21 runs (52 atoms, 16 k-points, spin-polarised, light settings): 19 s to 2.1 min each on 4 vCPUs, summing to 13 min.", "PBE relaxation, 3 runs (52 atoms, 3×3×3 k-mesh, spin-polarised): from 36 s (7 steps) to 1.8 min (10 steps) on 16 vCPUs, summing to 3.5 min.", "PBE single point with band energies, 2 runs (52 atoms, 4×4×4 k-mesh, spin-polarised): 76 s (bands at 27 k-points) and 1.7 min (bands at 6 k-points) on 16 vCPUs.", "Together these used 7.1 vCPU-hours."]}}